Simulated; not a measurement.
{"formula": "ScZrNiCu", "space_group": "F-43m", "property": "Bader charges", "method": {"name": "r²SCAN, with Bader's analysis of the density", "program": "our DFT code", "known_error": "In our tests on over 100 crystals, our DFT code's and VASP's mean charges of an element differed by 0.01 e in the median, and by about 0.3 e at most, in perchlorates, where our DFT code's match a calculation with all the electrons."}, "notes": ["A Bader charge is not an oxidation state: in a salt it's usually smaller, and in an alloy it also counts how the atoms share the space.", "Our own script averages the atoms' charges, and gives any maximum of the density on a bond between two like atoms of a non-metal or metalloid to those atoms.", "Electrons between the atoms, as in an electride, count as an atom's unless the density has a maximum there."], "structure": {"cell": {"a": 6.418}, "sites": [["Sc", "4a", 0, 0, 0], ["Zr", "4b", 0.5, 0.5, 0.5], ["Ni", "4c", 0.25, 0.25, 0.25], ["Cu", "4d", 0.75, 0.75, 0.75]], "relaxed_in": "r²SCAN", "starting_structure": "a calculated one from the Open Quantum Materials Database"}, "values": {"mean_charges_e": {"Sc": 1.52, "Zr": 1.35, "Ni": -1.58, "Cu": -1.28}, "mean_basin_volumes_Å3": {"Sc": 10.9, "Zr": 15.3, "Ni": 20.6, "Cu": 19.3}}, "ground_state": {"method": "r²SCAN", "program": "our DFT code", "energy_above_hull_meV_per_atom": 74, "magnetic_order": "none"}, "run_times": {"this_property": ["Our DFT code, r²SCAN single point with Bader charges (4 atoms, 15×15×15 k-mesh): 29 s on 4 vCPUs (Intel Xeon)."]}}